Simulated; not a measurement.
{"formula": "La2MgPd4Sn3", "space_group": "P-4m2", "property": "electric field gradients and quadrupole couplings", "method": {"name": "r²SCAN", "program": "our DFT code", "known_error": "In our tests on 74 crystals, 83 quadrupole couplings of various elements lay typically 10% from the measured ones, and within 25% four times in five, though small ones can be far off."}, "notes": ["The gradients are for atoms at rest. Vzz is the tensor's principal value of largest size. A coupling is the size of eQVzz/h, for the isotope's tabulated quadrupole moment Q (Stone, IAEA, INDC(NDS)-0833, 2021). A site's number counts its element's sites in the structure's order.", "Spin–orbit coupling is left out, which can move the gradients at and beside Sn. In our tests it moved some heavy elements' by next to nothing, and Bi's in Bi₂Se₃ by over half."], "caution": "Some of these results are doubtful; see the notes after them.", "structure": {"cell": {"a": 4.593, "c": 10.663}, "sites": [["La", "2g", 0, 0.5, 0.2606], ["Mg", "1a", 0, 0, 0], ["Pd", "1c", 0.5, 0.5, 0.5], ["Pd", "1d", 0, 0, 0.5], ["Pd", "2g", 0, 0.5, 0.8731], ["Sn", "1b", 0.5, 0.5, 0], ["Sn", "2g", 0, 0.5, 0.6287]], "relaxed_in": "r²SCAN", "starting_structure": "a calculated one from the Alexandria database"}, "values": {"sites": {"La": {"Vzz_1e21_V_per_m2": -2.96, "asymmetry": 0.95, "Vzz_axis": "at right angles to c", "isotope": "139La", "quadrupole_coupling_size_MHz": 14.8, "highest_NQR_line_MHz": 2.86}, "Mg": {"Vzz_1e21_V_per_m2": 1.29, "asymmetry": 0.0, "isotope": "25Mg", "quadrupole_coupling_size_MHz": 6.22, "highest_NQR_line_MHz": 1.87}, "Pd1": {"Vzz_1e21_V_per_m2": 0.82, "asymmetry": 0.0, "isotope": "105Pd", "quadrupole_coupling_size_MHz": 13.1, "highest_NQR_line_MHz": 3.94}, "Pd2": {"Vzz_1e21_V_per_m2": 0.81, "asymmetry": 0.0, "isotope": "105Pd", "quadrupole_coupling_size_MHz": 12.9, "highest_NQR_line_MHz": 3.86}, "Pd3": {"Vzz_1e21_V_per_m2": 9.6, "asymmetry": 0.66, "isotope": "105Pd", "quadrupole_coupling_size_MHz": 153, "highest_NQR_line_MHz": 42.9}, "Sn1": {"Vzz_1e21_V_per_m2": 0.77, "asymmetry": 0.0}, "Sn2": {"Vzz_1e21_V_per_m2": -1.27, "asymmetry": 0.65}}}, "ground_state": {"method": "r²SCAN", "program": "our DFT code", "energy_above_hull_meV_per_atom": 22, "magnetic_order": "none"}, "notes_on_the_results": {"notes": ["The gradient at Pd1, Pd2 and Pd3 is what is left of large parts that cancel. In our repeats of gradients over 0.3 × 10²¹ V/m² that passed our other checks, our DFT code's and VASP's sizes differed by over a quarter at 3 of 36 sites of Pd and 12 of 55 of Pt.", "At Mg, Pd1, Pd2, Pd3, Sn1 and Sn2, a coarser mesh of k-points may change the gradient by up to a quarter, or by 0.04 × 10²¹ V/m² where it is small.", "Where the asymmetry is near 1, Vzz's sign and axis say little."]}, "run_times": {"this_property": ["Our DFT code, r²SCAN single point with electric field gradients (10 atoms, 1,690 k-points): 37 s on 16 vCPUs (AMD EPYC).", "Our DFT code, r²SCAN single point with electric field gradients (10 atoms, 784 k-points): 66 s on 4 vCPUs (AMD EPYC).", "Together these used 14 vCPU-minutes."]}}